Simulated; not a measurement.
{"formula": "Y2Pd4InGe3", "space_group": "P-4m2", "property": "Bader charges", "method": {"name": "r²SCAN, with Bader's analysis of the density", "program": "our DFT code", "known_error": "In our tests on over 100 crystals, our DFT code's and VASP's mean charges of an element differed by 0.01 e in the median, and by about 0.3 e at most, in perchlorates, where our DFT code's match a calculation with all the electrons."}, "notes": ["Sites are numbered by element in the order of the structure's list, and are given only where an element's atoms differ by 0.05 e or more.", "A Bader charge is not an oxidation state: in a salt it's usually smaller, and in an alloy it also counts how the atoms share the space.", "Our own script averages the atoms' charges, and gives any maximum of the density on a bond between two like atoms of a non-metal or metalloid to those atoms.", "Electrons between the atoms, as in an electride, count as an atom's unless the density has a maximum there."], "values": {"mean_charges_e": {"Y": 1.8, "Pd": -0.87, "In": 0.39, "Ge": -0.17}, "charges_of_unlike_sites_e": {"Pd1": -0.65, "Pd2": -0.65, "Pd3": -1.09, "Ge1": -0.24, "Ge2": -0.14}, "mean_basin_volumes_Å3": {"Y": 16.3, "Pd": 20.9, "In": 18.8, "Ge": 18.3}}, "structure": {"cell": {"a": 4.195, "c": 10.782}, "sites": [["Y", "2g", 0, 0.5, 0.2378], ["Pd", "1a", 0, 0, 0], ["Pd", "1b", 0.5, 0.5, 0], ["Pd", "2g", 0, 0.5, 0.649], ["In", "1c", 0.5, 0.5, 0.5], ["Ge", "1d", 0, 0, 0.5], ["Ge", "2g", 0, 0.5, 0.872]], "relaxed_in": "r²SCAN", "starting_structure": "a calculated one from the Alexandria database"}, "ground_state": {"method": "r²SCAN", "program": "our DFT code", "energy_above_hull_meV_per_atom": 57, "magnetic_order": "none"}, "run_times": {"this_property": ["Our DFT code, r²SCAN single point with Bader charges (10 atoms, 432 k-points): 27 s on 4 vCPUs (AMD EPYC)."]}}